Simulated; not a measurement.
{"formula": "MgBeSn2P4", "space_group": "I-4", "property": "spin–orbit splittings at the band edges", "method": {"name": "r²SCAN with spin–orbit coupling", "program": "dft", "known_error": "In our tests on 11 semiconductors with no atom heavier than tellurium, r²SCAN's split-off energies were typically 5% under the measured ones (in Carrier and Wei, arXiv:cond-mat/0403409), while its gaps are usually too narrow, and its spin splittings have had only one test against measurement (Sakano et al., arXiv:1205.3005)."}, "notes": ["The bands, and so the gap, were made self-consistent with spin–orbit coupling, with no atom moved.", "Coordinates of k are in the reciprocal axes of the conventional cell.", "The remaining notes are on the crystal's structure and ground state.", "The gap in r²SCAN is typically 20 to 30% too narrow, by our tests."], "structure": {"cell": {"a": 5.613, "c": 11.34}, "sites": [["Mg", "2a", 0, 0, 0], ["Be", "2c", 0, 0.5, 0.25], ["Sn", "2b", 0, 0, 0.5], ["Sn", "2d", 0, 0.5, 0.75], ["P", "8g", 0.2251, 0.2739, 0.1346]], "relaxed_in": "r²SCAN", "starting_structure": "a calculated one from the Open Quantum Materials Database"}, "values": {"r²SCAN_gap_without_the_coupling_eV": 1.45, "r²SCAN_gap_with_the_coupling_eV": 1.43, "valence_top_at": "Γ", "conduction_bottom_at": "zone-boundary point k = (0.5, 0.5, 0)", "valence_split_off_energy_eV": 0.081, "valence_spin_splitting_meV": 0, "valence_spin_splitting_coefficient_α_eV_Å": "under 0.05", "conduction_spin_splitting_meV": 0, "conduction_spin_splitting_coefficient_α_eV_Å": "under 0.05"}, "ground_state": {"method": "r²SCAN", "program": "dft", "energy_above_hull_meV_per_atom": 30, "magnetic_order": "none"}, "notes_on_the_results": {"notes": ["Without the coupling, the valence edge at Γ has three levels within 100 meV. With it, the second pair of levels there lies 39 meV lower than the first, and the third 144 meV lower. That fits one threefold level which the crystal field has split, with a split-off energy of 81 meV, though the levels' orbitals weren't examined.", "Without the coupling, the conduction edge isn't a threefold level that lies clear of the other bands, so it gets no split-off energy.", "Spins at the valence edge: the band's two branches lie within 1 meV of each other. Near Γ they have no splitting that is linear in k, or one with a coefficient under 0.05 eV Å.", "Spins at the conduction edge: the band's two branches lie within 1 meV of each other. Near the zone-boundary point k = (0.5, 0.5, 0) they have no splitting that is linear in k, or one with a coefficient under 0.05 eV Å."]}, "run_times": {"this_property": ["r²SCAN+SOC single point with band energies (8 atoms, 4×4×4 k-mesh, with a search for the band edges over many further k-points): 9 s on 16 vCPUs (AMD EPYC)."]}}